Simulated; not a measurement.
{"series": "Atoms on a site of Pt, beside an adatom of H, in monolayer PtS₂", "what_changes": "what is put in", "about": "These values are gathered from the members' own records, and the series may have further members that aren't given here. A pair of members is compared in the methods that have both. The methods disagree on it if two put it in opposite orders, each by more than any stated margin, and it's otherwise too close to tell if one is within that margin. Signs are counted likewise. A percentage is null where the mean size is within the margin. Agreement between methods doesn't show that they're right.", "quantities": [{"quantity": "the neutral defect's formation energy, with every element from its own phase, in eV", "methods_and_checks": ["Plane-wave DFT, of single defects or pairs in free-standing monolayers, in cells of 72 to 252 sites at Γ, with no spin–orbit coupling. Each charge's lowest shape and spin was searched for, and charged cells are corrected to a lone defect. HSE06, r²SCAN+rVV10 and rev-vdW-DF2 are relaxed on their own lattices. The screened hybrid, whose exact exchange follows the sheet's screening, is a single point on HSE06's structure. X_Y is X on a site of Y, v a vacancy, ad an adatom and i an interstitial. The levels missed their lab check, by about 15% of the gap against 12 that were measured on substrates, and ordered those no better than chance. HSE06's type of doping was right in 24 of 26 cases. No formation energy was checked against a measurement."], "members": [{"member": "v_Pt–H_ad", "note": "Its reservoir is a metal that HSE06 suits poorly.", "HSE06": 4.05, "r²SCAN+rVV10": 3.62, "rev-vdW-DF2": 3.35}, {"member": "Co_Pt–H_ad", "note": "Its reservoir is a metal that HSE06 suits poorly.", "HSE06": 0.41, "r²SCAN+rVV10": 0.3, "rev-vdW-DF2": 0.31}, {"member": "Pd_Pt–H_ad", "note": "Its reservoir is a metal that HSE06 suits poorly.", "HSE06": 1.0, "r²SCAN+rVV10": 0.93, "rev-vdW-DF2": 0.95}, {"member": "Ir_Pt–H_ad", "note": "Its reservoir is a metal that HSE06 suits poorly.", "HSE06": 0.05, "r²SCAN+rVV10": 0.28, "rev-vdW-DF2": 0.38}], "agreement": {"margin": 0.1, "all methods": {"on_each_member's_sign": {"agree": 3, "disagree": 0, "too_close_to_tell": 1}, "on_each_pair's_order": {"agree": 5, "disagree": 0, "too_close_to_tell": 1}}, "r²SCAN+rVV10 against HSE06": {"on_each_member's_sign": {"agree": 3, "disagree": 0, "too_close_to_tell": 1}, "on_each_pair's_order": {"agree": 5, "disagree": 0, "too_close_to_tell": 1}, "mean_difference": -0.095, "mean_absolute_difference_as_percent_of_the_mean_size": 15.2, "mean_absolute_difference_in_changes_between_members_as_percent_of_their_mean_size": 16.0}, "rev-vdW-DF2 against HSE06": {"on_each_member's_sign": {"agree": 3, "disagree": 0, "too_close_to_tell": 1}, "on_each_pair's_order": {"agree": 5, "disagree": 0, "too_close_to_tell": 1}, "mean_difference": -0.13, "mean_absolute_difference_as_percent_of_the_mean_size": 21.4, "mean_absolute_difference_in_changes_between_members_as_percent_of_their_mean_size": 24.9}}}, {"quantity": "the (+1/0) level, in eV above the middle of each method's own gap", "methods_and_checks": ["Plane-wave DFT, of single defects or pairs in free-standing monolayers, in cells of 72 to 252 sites at Γ, with no spin–orbit coupling. Each charge's lowest shape and spin was searched for, and charged cells are corrected to a lone defect. HSE06, r²SCAN+rVV10 and rev-vdW-DF2 are relaxed on their own lattices. The screened hybrid, whose exact exchange follows the sheet's screening, is a single point on HSE06's structure. X_Y is X on a site of Y, v a vacancy, ad an adatom and i an interstitial. The levels missed their lab check, by about 15% of the gap against 12 that were measured on substrates, and ordered those no better than chance. HSE06's type of doping was right in 24 of 26 cases. No formation energy was checked against a measurement."], "members": [{"member": "v_Pt–H_ad", "note": "HSE06's gap is 2.69 eV.", "HSE06": 0.01, "screened hybrid": -0.09, "r²SCAN+rVV10": -0.22, "rev-vdW-DF2": -0.22}, {"member": "Co_Pt–H_ad", "note": "HSE06's gap is 2.69 eV.", "HSE06": -1.21, "screened hybrid": -1.23, "r²SCAN+rVV10": -1.15, "rev-vdW-DF2": -1.05}, {"member": "Pd_Pt–H_ad", "note": "HSE06's gap is 2.69 eV.", "HSE06": -0.55, "screened hybrid": -0.53, "r²SCAN+rVV10": -0.5, "rev-vdW-DF2": -0.42}, {"member": "Ir_Pt–H_ad", "note": "HSE06's gap is 2.69 eV.", "HSE06": -1.28, "screened hybrid": -1.17, "r²SCAN+rVV10": -1.08, "rev-vdW-DF2": -0.99}], "agreement": {"margin": 0.1, "all methods": {"on_each_member's_sign": {"agree": 3, "disagree": 0, "too_close_to_tell": 1}, "on_each_pair's_order": {"agree": 5, "disagree": 0, "too_close_to_tell": 1}}, "screened hybrid against HSE06": {"on_each_member's_sign": {"agree": 3, "disagree": 0, "too_close_to_tell": 1}, "on_each_pair's_order": {"agree": 5, "disagree": 0, "too_close_to_tell": 1}, "mean_difference": 0.0025, "mean_absolute_difference_as_percent_of_the_mean_size": 8.2, "mean_absolute_difference_in_changes_between_members_as_percent_of_their_mean_size": 14.8}, "r²SCAN+rVV10 against HSE06": {"on_each_member's_sign": {"agree": 3, "disagree": 0, "too_close_to_tell": 1}, "on_each_pair's_order": {"agree": 5, "disagree": 0, "too_close_to_tell": 1}, "mean_difference": 0.02, "mean_absolute_difference_as_percent_of_the_mean_size": 17.7, "mean_absolute_difference_in_changes_between_members_as_percent_of_their_mean_size": 28.7}, "rev-vdW-DF2 against HSE06": {"on_each_member's_sign": {"agree": 3, "disagree": 0, "too_close_to_tell": 1}, "on_each_pair's_order": {"agree": 5, "disagree": 0, "too_close_to_tell": 1}, "mean_difference": 0.0875, "mean_absolute_difference_as_percent_of_the_mean_size": 26.6, "mean_absolute_difference_in_changes_between_members_as_percent_of_their_mean_size": 35.1}}}, {"quantity": "the (0/-1) level, in eV above the middle of each method's own gap", "methods_and_checks": ["Plane-wave DFT, of single defects or pairs in free-standing monolayers, in cells of 72 to 252 sites at Γ, with no spin–orbit coupling. Each charge's lowest shape and spin was searched for, and charged cells are corrected to a lone defect. HSE06, r²SCAN+rVV10 and rev-vdW-DF2 are relaxed on their own lattices. The screened hybrid, whose exact exchange follows the sheet's screening, is a single point on HSE06's structure. X_Y is X on a site of Y, v a vacancy, ad an adatom and i an interstitial. The levels missed their lab check, by about 15% of the gap against 12 that were measured on substrates, and ordered those no better than chance. HSE06's type of doping was right in 24 of 26 cases. No formation energy was checked against a measurement."], "members": [{"member": "v_Pt–H_ad", "note": "HSE06's gap is 2.69 eV.", "HSE06": 0.44, "screened hybrid": 0.47, "r²SCAN+rVV10": 0.55, "rev-vdW-DF2": 0.57}, {"member": "Co_Pt–H_ad", "note": "HSE06's gap is 2.69 eV. At the charge -1, r²SCAN+rVV10 has another shape or spin than HSE06, and rev-vdW-DF2 starts from that.", "HSE06": 0.58, "screened hybrid": 1.01, "r²SCAN+rVV10": 1.01, "rev-vdW-DF2": 1.08}, {"member": "Pd_Pt–H_ad", "note": "HSE06's gap is 2.69 eV.", "HSE06": 0.77, "screened hybrid": 0.82, "r²SCAN+rVV10": 0.79, "rev-vdW-DF2": 0.67}, {"member": "Ir_Pt–H_ad", "note": "HSE06's gap is 2.69 eV.", "HSE06": 1.06, "screened hybrid": 1.0, "r²SCAN+rVV10": 1.0, "rev-vdW-DF2": 1.01}], "agreement": {"margin": 0.1, "all methods": {"on_each_member's_sign": {"agree": 4, "disagree": 0}, "on_each_pair's_order": {"agree": 3, "disagree": 1, "too_close_to_tell": 2}}, "screened hybrid against HSE06": {"on_each_member's_sign": {"agree": 4, "disagree": 0}, "on_each_pair's_order": {"agree": 4, "disagree": 1, "too_close_to_tell": 1}, "mean_difference": 0.112, "mean_absolute_difference_as_percent_of_the_mean_size": 20.0, "mean_absolute_difference_in_changes_between_members_as_percent_of_their_mean_size": 72.7}, "r²SCAN+rVV10 against HSE06": {"on_each_member's_sign": {"agree": 4, "disagree": 0}, "on_each_pair's_order": {"agree": 4, "disagree": 1, "too_close_to_tell": 1}, "mean_difference": 0.125, "mean_absolute_difference_as_percent_of_the_mean_size": 21.8, "mean_absolute_difference_in_changes_between_members_as_percent_of_their_mean_size": 76.1}, "rev-vdW-DF2 against HSE06": {"on_each_member's_sign": {"agree": 4, "disagree": 0}, "on_each_pair's_order": {"agree": 3, "disagree": 1, "too_close_to_tell": 2}, "mean_difference": 0.12, "mean_absolute_difference_as_percent_of_the_mean_size": 27.4, "mean_absolute_difference_in_changes_between_members_as_percent_of_their_mean_size": 96.6}}}]}